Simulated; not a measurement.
{"formula": "SrRh2B2", "space_group": "Fddd", "property": "surface energy and work function", "of": {"face": "(0 0 1)", "termination": "Rh, with SrB2 at 1.27 Å beneath it as cut"}, "method": {"name": "r²SCAN on a slab", "program": "dft", "known_error": "In our r²SCAN tests, work functions were 0.2 eV too low on average and up to 0.7 (37 faces of 16 crystals), and five elements' mean surface energies within 21% of measurement; compounds' are untested."}, "notes": ["The surface stress is rough: in our test on one face of a metal, it went from 0.8 to 1.9 N/m with the mesh and the thickness.", "The cut parts a slightly buckled plane of atoms, and a face that ends in the whole plane can have very different values.", "The slab is bare and stoichiometric. A learned potential (PET-OMat) chose its cut and starting positions, from which r²SCAN relaxed it. A reconstruction may have been missed, and no other thickness was tried."], "caution": "The crystal's structure or ground state is in some doubt; see the notes after the results.", "values": {"surface_energy_J_per_m2": 1.84, "work_function_eV": 3.02, "tensile_surface_stress_averaged_over_directions_N_per_m": 0.4, "outer_atoms_move_out_from_slab_middle_A": {"Rh": -0.27}}, "structure": {"origin_choice": 2, "cell": {"a": 6.033, "b": 9.398, "c": 10.639}, "sites": [["Sr", "8a", 0.125, 0.125, 0.125], ["Rh", "16g", 0.125, 0.125, 0.4943], ["B", "16f", 0.125, 0.4533, 0.125]], "relaxed_in": "r²SCAN", "starting_structure": "a measured one from the Crystallography Open Database", "slab": {"atoms": 30, "thickness_A": 16.0, "surface_cell": {"a": 5.58, "b": 5.58, "gamma": 114.6}}}, "ground_state": {"method": "r²SCAN", "program": "dft", "energy_above_hull_meV_per_atom": 0, "magnetic_order": "none"}, "notes_on_the_results": {"notes": ["The cut breaks 14.1 Rh–B (2.13 Å), 14.1 Rh–Rh (2.78 to 2.79 Å), 14.1 Sr–B (3.14 Å), 14.1 Sr–Rh (3.32 Å) and 7.1 Sr–Sr (3.86 Å) bonds per nm², for the two new faces together.", "The remaining notes are on the crystal's structure and ground state.", "Learned potentials relaxed some other structures of this formula and put them higher, and DFT didn't calculate them, so one may still be lower."]}, "run_times": {"this_property": ["The learned potential PET-OMat, first guess at the structure, which DFT may not use (10 atoms): 8 s on 4 vCPUs (Intel Xeon).", "The learned potential PET-OMat, screening and relaxations of candidate slabs, 3 runs (at most 112 atoms): from 36 s (1 face) to 4.1 min (13 faces) on 16 vCPUs, summing to 5.4 min.", "r²SCAN relaxation in a fixed cell, 3 runs (30 atoms, cell with vacuum, 5 steps): from 34 s (49 k-points) to 37 s (36 k-points) on 16 vCPUs (AMD EPYC), summing to 1.8 min.", "r²SCAN single point, 6 runs: from 16 s (10 atoms, 1,300 k-points) to 51 s (30 atoms, 90 k-points, cell with vacuum) on 16 vCPUs (AMD EPYC), summing to 3.6 min.", "Together these used 2.9 vCPU-hours.", "These runs were for 3 cuts of its faces together."]}}